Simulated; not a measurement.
{"formula": "ZnTi(SO4)3", "space_group": "R3c", "property": "lattice thermal conductivity", "of": {"temperature_K": 300}, "method": {"name": "the phonons' Boltzmann equation with three-phonon, four-phonon and isotope scattering, and wave-like tunnelling between branches, on forces from r²SCAN", "program": "The DFT code, phono3py 4.13 and FourPhonon 1.3, with our own scripts for the force constants", "known_error": "In our tests near 300 K, some in PBEsol, crystals that were too anharmonic for this method or had imaginary modes came out at 0.3 to 4 times the measured value."}, "notes": ["The crystal is taken as perfectly ordered, and any mixing of its elements on one kind of site, as in a solid solution, would usually lower the conductivity, and greatly if their masses differ widely.", "An element's sites are numbered in the order in which the structure lists them.", "Wavevectors q are in the reciprocal axes of the conventional cell.", "The remaining notes are on the crystal's structure and ground state.", "The gap in r²SCAN is typically 20 to 30% too narrow, by our tests."], "caution": "Some of these results are doubtful; see the notes after them.", "structure": {"cell": {"a": 8.233, "c": 23.544}, "sites": [["Zn", "6a", 0, 0, 0.0058], ["Ti", "6a", 0, 0, 0.2018], ["S", "18b", -0.0035, 0.2861, 0.1033], ["O", "18b", 0.0785, 0.2272, 0.0591], ["O", "18b", 0.0653, 0.2146, 0.7492], ["O", "18b", 0.1208, 0.4772, 0.1209], ["O", "18b", 0.1785, 0.4498, 0.8199]], "relaxed_in": "r²SCAN", "starting_structure": "a calculated one from the Materials Project"}, "values": {"conductivity_W_per_m_K": null}, "ground_state": {"method": "r²SCAN", "program": "dft", "energy_above_hull_meV_per_atom": 0, "magnetic_order": "none"}, "notes_on_the_results": {"notes": ["The conductivity isn't settled, since the calculation gives its phonons a mean width of 8.2% of their frequencies, which is too wide for the method, whose limit is 8%. That width may be the method's error, since the crystal has stiff bonds, with phonons up to 1339 cm⁻¹, and where such bonds swing, as in a molecular ion, this method can overstate four-phonon scattering. Without four-phonon scattering, whose calculated rates are unsure once they are so high, the mean width would be 4.1%. The fitted force constants give no imaginary phonon.", "The solution itself came to 1.17 W/(m K), as a mean over directions. That and the figures below may be far off, and count as no values. In our tests, crystals that were too anharmonic mostly came out at 0.4 to 0.9 times their measured conductivities, but CuI at 4 times. The force constants were fitted to the forces in 48 randomly displaced supercells, with Born charges found by perturbation theory with r²SCAN.", "By direction, the solution came to 1.07 W/(m K) in the plane of a and b, and 1.38 along c.", "The heat capacity is 1.97 MJ/(m³ K). In displacements as large as classical thermal motion's, the cubic forces are 13% of the harmonic ones. The strongest bonds set that figure, which says little of a loosely held atom. Over all the modes, most of which carry little heat, the phonons' widths are on average 8.2% of their frequencies, and would be 4.1% without four-phonon scattering. Four-phonon collisions make 36% of the scattering of those that carry the heat.", "Half of the heat is carried by phonons below 127 cm⁻¹, and nine tenths below 405, in a spectrum that reaches 1339 and whose widest gap runs from 669 to 907. Half is carried by free paths of over 1.2 nm, in modes that hold 3.6% of the heat capacity. Half is carried by phonons that are faster than 2.4 km/s, and half by those that live longer than 0.54 ps. These medians follow whichever modes still carry the heat, so more scattering can raise them.", "By frequency, in steps of 100 cm⁻¹ from zero, the shares of the heat are 44, 14, 14, 18, 5 and 1%, with 5% above 600. By branch, counted from the lowest at each wavevector, the first 6 carry 17, 16, 4, 1, 1 and 0%, and the other 96 together 61%.", "These are the 8 modes with the largest shares of the heat on this mesh of 225 wavevectors, each with its number of equivalent wavevectors, its frequency, speed and lifetime, and their joint share: branch 1 at q = (1/5, 0, 1/3), ×6, 35 cm⁻¹, 4.7 km/s, 3.0 ps, 6.1%; branch 2 at q = (1/5, 0, 0), ×6, 38 cm⁻¹, 4.7 km/s, 1.6 ps, 3.9%; branch 2 at q = (0, 1/5, 1/3), ×6, 31 cm⁻¹, 2.9 km/s, 4.5 ps, 3.4%; branch 1 at q = (1/5, 0, 0), ×6, 31 cm⁻¹, 3.4 km/s, 2.2 ps, 2.9%; branch 2 at q = (1/5, 0, 1/3), ×6, 40 cm⁻¹, 3.4 km/s, 2.4 ps, 2.6%; branch 1 at q = (0, 1/5, 1/3), ×6, 27 cm⁻¹, 3.2 km/s, 2.2 ps, 2.1%; branch 2 at q = (0, 0, 1/3), ×2, 20 cm⁻¹, 4.1 km/s, 6.0 ps, 1.6%; branch 1 at q = (0, 0, 1/3), ×2, 20 cm⁻¹, 4.1 km/s, 6.0 ps, 1.6%. The modes nearest Γ also stand for the longer waves that the mesh misses, so their shares, and those of the lowest frequencies, depend on the mesh. The four-phonon rates are sampled at random, so the lifetime and share of a mode that is scattered mostly that way can be far off.", "It would be 38% higher without four-phonon scattering, the same with one isotope of each element, and the same by relaxation times. Tunnelling between modes gives 61% of it, or 0.72 W/(m K), which is left out of the shares of the heat above. Our own correction for the longest sound waves, which phono3py's mesh samples poorly, gives 3% of the conductivity. In grains of 100 nm, whose walls scatter every phonon, it is 1.15 W/(m K), or 98% as much. That includes 0.72 W/(m K) of tunnelling, which was calculated again with the walls' scattering added to the modes' widths. Of the heat in those grains, tunnelling aside, half is carried below 137 cm⁻¹ and nine tenths below 409, and the lowest three branches carry 35%. With tunnelling, the conductivity within such a grain is 1.05 W/(m K) along a, 1.05 along b and 1.36 along c. Tunnelling isn't calculated again for the mean values without four-phonon scattering and with one isotope of each element, but is held at 0.72 W/(m K).", "By the fitted force constants, the lowest optical mode at Γ is 60 cm⁻¹, with 77% of its kinetic energy on O (41% on O3 and 16% on O2) and 20% on Zn; and the lowest mode of the waves that double the cell, at q = (1/2, 0, 1/2), is 47 cm⁻¹, moving the atoms mostly perpendicular to c, with 67% of its kinetic energy on O (21% on O2 and 21% on O3), 15% on S and 14% on Zn. A mode can be low because its atoms are heavy, so these shares needn't show which atom is held most loosely.", "At 300 K its phonons are strongly damped. Heat then also shifts their frequencies, which is left out, and can change the value by a third or more. The widths and the four-phonon share may be too high, and the conductivity too low, since the crystal has stiff bonds, with phonons up to 1339 cm⁻¹, and where such bonds swing, as in a molecular ion, this method can overstate four-phonon scattering.", "A separate calculation of its harmonic spectrum, by frozen waves, found no imaginary mode at its own wavevectors.", "The remaining notes are on the crystal's structure and ground state.", "The crystal's relaxation moved far from the starting structure."]}, "run_times": {"this_property": ["Drawing of randomly displaced supercells: 3 s on 4 vCPUs (AMD EPYC).", "r²SCAN single point, 52 runs: from 6 s (102 atoms, 2 k-points) to 45 s (170 atoms, 4 k-points) on 16 vCPUs (AMD EPYC), summing to 16 min.", "r²SCAN DFPT permittivity and Born charges with their ground state (34 atoms, 50 k-points, further k-points of its own for the field's response): 22 s on 16 vCPUs (AMD EPYC).", "phono3py and FourPhonon, phonon Boltzmann transport with three-phonon scattering and randomly sampled four-phonon processes, after a fit of force constants to given forces (34 atoms, 225 three-phonon q-points): 10 min on 16 vCPUs (AMD EPYC).", "Together these used 7.0 vCPU-hours."]}}